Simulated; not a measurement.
{"formula": "Ra2MoF8", "space_group": "C2/m", "property": "electric field gradients and quadrupole couplings", "method": {"name": "r²SCAN+U (U = 2.7 eV on Mo)", "program": "dft", "known_error": "In our tests on 74 crystals, none a known magnet or with a U, 83 quadrupole couplings lay typically 10% from the measured ones, but small ones can be far off, and in four salts with nearly degenerate d orbitals Fe's Mössbauer splittings were mostly 1.6 to 3 times too large."}, "notes": ["The gradients are for atoms at rest. Vzz is the tensor's principal value of largest size. A coupling is the size of eQVzz/h, for the isotope's tabulated quadrupole moment Q (Stone, IAEA, INDC(NDS)-0833, 2021). A site's number counts its element's sites in the structure's order.", "We haven't compared a gradient at Ra with measurement, so the known error doesn't cover it.", "The gradients are those of the magnetic state, whose order, uneven filling of the orbitals or slight distortion can give a site a gradient or an asymmetry that the structure's symmetry forbids. Where it makes a site's atoms differ, the largest is given. An NQR line leaves out the hyperfine field of that order, which would split it.", "The values leave out spin–orbit coupling.", "The remaining notes are on the crystal's structure and ground state.", "Nearly all the compounds of Ra from which the hull is built are copies of like elements' compounds, so a missing competing phase is likelier than usual.", "The gap in r²SCAN+U may be too narrow, but a U on Mo or W can also open a gap in a crystal that is really a metal.", "r²SCAN+U can choose the wrong magnetic order, or give one to a crystal that really has none."], "caution": "Some of these results are doubtful; see the notes after them.", "structure": {"cell": {"a": 11.029, "b": 8.152, "c": 5.082, "beta": 109.08}, "sites": [["Ra", "4i", 0.335, 0, 0.642], ["Mo", "2a", 0, 0, 0], ["F", "4i", 0.1071, 0, 0.7679], ["F", "4i", 0.4113, 0, 0.1946], ["F", "8j", 0.1188, 0.165, 0.2424]], "relaxed_in": "r²SCAN+U (U = 2.7 eV on Mo)", "starting_structure": "a guess, made by putting other elements into another crystal's structure, with its cell estimated from like compounds, by learned potentials and a fit to DFT's volumes"}, "values": {"sites": {"Ra": {"Vzz_1e21_V_per_m2": 26.9, "asymmetry": 0.1}, "Mo": {"Vzz_1e21_V_per_m2": -13.7, "asymmetry": 0.78, "Vzz_axis": "along b", "isotope": "95Mo", "quadrupole_coupling_size_MHz": 7.28, "highest_NQR_line_MHz": 2.0}, "F1": {"Vzz_1e21_V_per_m2": 7.33, "asymmetry": 0.82}, "F2": {"Vzz_1e21_V_per_m2": 0.33, "asymmetry": 0.74}, "F3": {"Vzz_1e21_V_per_m2": 8.6, "asymmetry": 0.11}}}, "ground_state": {"method": "r²SCAN+U", "program": "dft", "energy_above_hull_meV_per_atom": 40, "magnetic_order": "ferromagnetic", "kind_of_order_is_decided_in_this_method": false}, "notes_on_the_results": {"notes": ["By Löwdin's projections, Mo's d orbitals hold 3.75 electrons, and dxy + dx²−y² − (dxz + dyz)/2 − dz² is −0.64, with z along the axis of Vzz. These counts move charge from anions to cations, so they compare only between sites with like neighbours, and to about 0.03 electron. A positive imbalance makes Vzz more positive, but uneven p orbitals, which aren't counted, often outweigh it.", "Where the asymmetry is near 1, Vzz's sign and axis say little.", "The remaining notes are on the crystal's structure and ground state.", "Started from a learned potential's guess instead, DFT relaxes the crystal into another form, with space group P-1 and 16.66 Å³ per atom, which is 31 meV per atom lower, and which the energy above the hull doesn't count.", "The magnetic order is undecided, since the lowest states are too close to rank with confidence.", "The gap depends on the order: in r²SCAN+U and on the same k-points, another state, with opposed spins and no net moment, has a gap that is 0.06 eV wider.", "The electrons with a U may settle in several states, and this is the lowest that a search found in this cell."]}, "run_times": {"this_property": ["r²SCAN+U single point with electric field gradients (11 atoms, 192 k-points, spin-polarised): 36 s on 16 vCPUs (Intel Xeon).", "r²SCAN+U single point (11 atoms, 192 k-points, spin-polarised): 45 s on 16 vCPUs (Intel Xeon).", "Together these used 22 vCPU-minutes."]}}